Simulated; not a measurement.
{"formula": "Sc3MoO6", "space_group": "R-3", "property": "magnetic ordering temperature, exchange couplings and magnons", "method": {"name": "r²SCAN+U (U = 2.7 eV on Mo) fit to collinear orders' energies, with a classical Monte Carlo", "program": "Our DFT code and UppASD 6.0.2", "known_error": "On oxides and fluorides with a U it was mostly too low, and came within a quarter of the measured ordering temperature for 7 of 9 in our first test but only 1 of 11 in a second, where it gave 0.1 to 2 times the measured one, and it was far too high for a ferromagnetic iodide."}, "notes": ["These values belong to the calculated collinear order, which may well not be the real one, and another order would have others.", "The couplings are from the energies of collinear orders, with the relaxed crystal held. 13 runs were made, in cells of up to 40 atoms. The k-meshes have 18 to 54 points.", "The model leaves out anisotropy, which can hold a collinear order against a small gain.", "The Curie–Weiss temperature is much rougher than an ordering temperature, and can have the wrong sign where couplings compete.", "A coupling's neighbours are the number of such pairs that an atom of its first site has, on average.", "With the same couplings, quantum spins S would have mean-field and Curie–Weiss temperatures (S + 1)/S times as large as these classical ones.", "With a U the couplings and magnons may still be too strong. Classical spins order too low, which can hide that in the temperature.", "An element's sites are numbered as they come in the structure.", "The remaining notes are on the crystal's structure and ground state.", "The gap in r²SCAN+U may be too narrow, but a U on Mo or W can also open a gap in a crystal that is really a metal.", "r²SCAN+U can choose the wrong magnetic order, or give one to a crystal that really has none.", "In r²SCAN+U, our DFT code puts Mo₂O₃, of which our lists have no measured sample, 0.2 eV per Mo below a mixture of Mo and MoO₂, while VASP, whose U acts on differently defined d orbitals, puts it 0.1 above. So the energy of a reaction in which trivalent Mo changes its valence is unsure by a few tenths of an eV per Mo, which can bear on the energy above the hull."], "structure": {"cell": {"a": 8.915, "c": 10.51}, "sites": [["Sc", "18f", 0.0403, 0.2658, 0.2083], ["Mo", "3a", 0, 0, 0], ["Mo", "3b", 0, 0, 0.5], ["O", "18f", 0.0213, 0.218, 0.4005], ["O", "18f", 0.0272, 0.1875, 0.8674]], "relaxed_in": "r²SCAN+U (U = 2.7 eV on Mo)", "starting_structure": "a calculated one from the Alexandria database"}, "values": {"neel_temperature_K": null, "mean_field_temperature_K": null, "curie_weiss_temperature_K": -4.7, "model_keeps_the_order": false, "magnon_bandwidth_meV": null, "mean_spins_with_what_they_induce_μB": {"Mo1": 3.0, "Mo2": 3.0}, "chief_couplings": [{"pair": "Mo1–Mo2", "distance_Å": 5.25, "neighbours": 2, "spins": "half opposed", "J_meV": -0.09}, {"pair": "Mo1–Mo2", "distance_Å": 5.44, "neighbours": 6, "spins": "half opposed", "J_meV": 0.35}, {"pair": "Mo1–Mo1", "distance_Å": 6.23, "neighbours": 6, "spins": "opposed", "J_meV": -0.58}, {"pair": "Mo1–Mo1", "distance_Å": 8.69, "neighbours": 6, "spins": "parallel", "J_meV": -0.01}, {"pair": "Mo2–Mo2", "distance_Å": 6.23, "neighbours": 6, "spins": "opposed", "J_meV": -0.44}, {"pair": "Mo2–Mo2", "distance_Å": 8.69, "neighbours": 6, "spins": "parallel", "J_meV": 0.0}]}, "ground_state": {"method": "r²SCAN+U", "program": "our DFT code", "energy_above_hull_meV_per_atom": 18, "magnetic_order": "antiferromagnetic"}, "notes_on_the_results": {"notes": ["They are fitted to E = −Σ J e·e over pairs of unit vectors, so a positive J favours parallel spins. There are 6 couplings, out to 8.7 Å, which take in those of longer bonds. The fit misses the energies by 0.00 meV per spin, where those energies span 4.0 meV per spin.", "All of one atom's couplings add up to: Mo1 +3.44, Mo2 +2.64 meV. In such a sum each counts as positive where it favours this order. In the model, parallel spins lie 2.1 meV per spin above this order, with the structure held.", "Cooled in UppASD, the model ends in a spiral or canted state, 0.14 meV per spin below this order. That gain is 8.7% of the cooled state's energy. In that state the Mo1–Mo2 pairs at 5.44 Å that are opposed in this order have a mean cosine of +0.22, and the Mo1–Mo2 pairs at 5.44 Å that are parallel in this order have a mean cosine of +0.22.", "In a classical Monte Carlo (UppASD) the cooled state orders at 8.9 K, against 13 K in mean field. Since that state isn't the collinear order that was calculated, neither of its temperatures is given as a value."]}, "run_times": {"this_property": ["Our DFT code, r²SCAN+U single point, 11 runs (40 atoms, spin-polarised): from 11 s (3×3×3 k-mesh) to 57 s (24 k-points) on 16 vCPUs, summing to 5.1 min.", "Our DFT code, r²SCAN+U single point, 2 runs (20 atoms, 54 k-points, spin-polarised): 17 to 18 s each on 4 vCPUs (AMD EPYC).", "UppASD, classical Heisenberg Monte Carlo temperature scan with the model's ground state (4 spins and 40 couplings per cell, supercells of some thousands of spins): 33 s on 16 vCPUs (AMD EPYC).", "Together these used 93 vCPU-minutes."]}}